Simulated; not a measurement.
{"formula": "Ca3MgAg2", "space_group": "P4/mmm", "property": "optical response and colour of a metal", "method": {"name": "r²SCAN", "program": "dft", "known_error": "In our tests on 21 metals, its reflectance near 633 nm missed the measured one by 4 percentage points in the median, but by 19 to 28 in copper, TiN and AuAl₂, and in an earlier test by 38 in VN."}, "notes": ["The spectrum is that of independent particles, without local fields or spin–orbit coupling. The free electrons' damping isn't calculated, but taken as 0.1 eV. The transitions between bands are smeared by 0.1 eV, and their lifetimes, which would smooth peaks and dips, are left out.", "A reflectance is a flat surface's at normal incidence, and the colour is that of its mirror reflection in daylight. They and ε are means over polarisations. The film is free-standing and has that mean ε, and the sunlight is AM1.5G. The sphere is far smaller than the wavelength, and a value for a range is a mean over photon energy.", "r²SCAN puts the filled d bands of Ag too high, so any transitions from them begin too low, in a true metal by some tenths of an eV.", "The lowest plasmon is taken as the first energy at which ε₁ rises through zero with an ε₂ under 2, or under 5 if that zero is sharp. The strongest peak of energy loss can lie far higher. Over 8 eV ε₁ often grazes zero, so the plasmon can be many eV wide, and another zero could have counted. Its energy hasn't been tested against measurement."], "structure": {"cell": {"a": 3.694, "c": 11.925}, "sites": [["Ca", "1a", 0, 0, 0], ["Ca", "2g", 0, 0, 0.3079], ["Mg", "1d", 0.5, 0.5, 0.5], ["Ag", "2h", 0.5, 0.5, 0.1566]], "relaxed_in": "r²SCAN", "starting_structure": "a calculated one from the Alexandria database"}, "values": {"unscreened_plasma_energy_of_free_electrons_eV": 5.58, "least_unscreened_plasma_energy_over_polarisations_eV": 5.41, "polarisation_of_plasmon_and_onset": "none, as they are those of the mean ε", "lowest_plasmon_eV": 9.99, "interband_onset_eV": null, "reflectance_percent": {"450 nm": 60, "550 nm": 59, "633 nm": 66, "650 nm": 67}, "permittivity_at_633_nm": {"ε1": -7.7, "ε2": 7.3}, "interband_ε2": {"0.5 eV": 35, "0.75 eV": 9.7, "1 eV": 5.5, "1.25 eV": 4.8, "1.5 eV": 5.4, "2 eV": 6.7, "3 eV": 3.8, "5 eV": 2.5}, "plasmonic_quality_−ε1/ε2_at_633_nm": 1.1, "colour_CIELAB": {"L*": 82, "a*": 5, "b*": 1, "C*": 5}, "sunlight_absorbed_by_an_opaque_piece_percent": 28, "daylight_through_a_10_nm_film_percent": 48, "width_of_hyperbolic_range_eV": 0.0, "absorption_of_a_small_sphere_in_water_um2_per_um3": {"400 to 700 nm": 43, "700 to 1350 nm": 6.7}, "mean_interband_ε2_from_800_to_2500_nm": 8.9}, "ground_state": {"method": "r²SCAN", "program": "dft", "energy_above_hull_meV_per_atom": 48, "magnetic_order": "none"}, "notes_on_the_results": {"notes": ["The free electrons' plasma energy is 5.58 eV (5.7 across c and 5.4 along c). With the transitions between bands, the lowest plasmon lies at 9.99 eV, where the mean ε₁ rises through zero and ε₂, with the free electrons' part, is 0.30.", "Up to 8 eV, the mean ε₂ of the transitions between bands has local peaks of 8.9 at 1.7 eV and 3.7 at 4.4 eV. It is already over 1 at 0.3 eV, the lowest energy that is looked at, so no onset is given. A clear window, in which it stays under 1 just above the plasmon, is looked for only where the plasmon lies under 5 eV.", "Between 0.5 and 5 eV, a small sphere of it in water absorbs with its most prominent peak at 3.34 eV, where its cross-section for each volume is 117 μm² per μm³ and ε is −2.8 + 2.6i. The sphere's plasmon needs ε₁ near −3.5 and a small ε₂.", "From 5.00 eV to 5.25 eV, ε₁ is negative for one polarisation and positive for another, and that is the widest of several such stretches. But to count as hyperbolic it has to be larger in size than ε₂ in both, and no such range is 0.05 eV wide. Within that stretch it comes nearest at 5.12 eV, where ε is −0.40 + 2.5i across c and 0.19 + 3.0i along c."]}, "run_times": {"this_property": ["r²SCAN single point with independent-particle optics (6 atoms, 392 k-points, 101 bands, k·p interpolation between the k-points): 55 s on 4 vCPUs (AMD EPYC)."]}}